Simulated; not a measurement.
{"property": "adsorption energy", "adsorbate": "RuCp2", "adsorbate_name": "bis(cyclopentadienyl)ruthenium", "adsorbate_formula": "C10H10Ru", "surface": "bare monoclinic ZrO₂(-111)", "series": ["Adsorption of compounds of Ru on bare monoclinic ZrO₂(-111), changing the ligands", "Adsorption of the compounds MCp2 on bare monoclinic ZrO₂(-111), changing the central atom M", "Adsorption of RuCp2 on bare oxides, changing the oxide", "Adsorption of RuCp2 on monoclinic ZrO₂(-111), changing how the surface is ended"], "definition": "The energy of the slab with one adsorbate, less those of the relaxed clean slab and the free adsorbate, so that a negative one means binding. It has no zero-point, thermal or spin–orbit term.", "method": "Plane-wave PAW DFT, with a dipole correction and Gaussian smearing of 0.01 eV, extrapolated to none. r²SCAN+rVV10 relaxed the slabs at a cutoff of 570 eV with the Γ point. rev-vdW-DF2, RPBE-D3, HSE06-D3 and ωB97M-V are self-consistent single points on those structures, at 510 eV (570 for ωB97M-V). D3 is the dftd3 library's, with zero damping for RPBE and Becke–Johnson damping for HSE06. The free adsorbate is in a box, at Γ, relaxed from a conformer that the learned potential OrbMol chose. The DFT code's cutoffs are the middle of a smooth edge, and its single points have its search for lower electronic states. The slab's runs have no spin, and that with the adsorbate was tested for a magnetic state.", "slab": "The slab was cut from the bulk crystal, with 3 trilayers, of which the lowest is held. Its back is bare and relaxed. Its cell has 72 O and 36 Zr, and one adsorbate on one side, which is 0.75 per nm².", "search": "The learned potential PET-MAD with D3 and another learned potential proposed poses from 240 starts and 48 further moves. DFT took a few steps in 14 trials, and went on to relax 4. The search was for the whole molecule, and didn't look for its reactions, whose products may lie much lower. A further search with PET-MAD, from 80 more starts, let the molecule's ligands slip on its metal, and DFT's trials include its best whole poses. Starts were put in contact, so a barrier may lie between the gas and a structure here.", "known_errors": "Against 25 measured energies of small molecules on bare MgO, TiO₂ and ZnO, r²SCAN+rVV10 passed our check. It missed them by 0.12 eV on average (20% of their mean), always binding too strongly, and changes between like cases by 0.08 eV (23%). The other methods' errors in the energies were 9% in rev-vdW-DF2, 17% in RPBE-D3, 24% in HSE06-D3 and 19% in ωB97M-V. None of those adsorbates had Ru, so this case counts as unchecked. In 76 adsorptions of molecules on silicon and, less often, its oxide and nitride, mostly weak ones, the mean differences from our values corrected to CCSD(T) were 8% (0.05 eV) for r²SCAN+rVV10, 10% for rev-vdW-DF2, 12% for ωB97M-V, 15% for RPBE-D3 and 17% for HSE06-D3. In 70 random cases, two searches that were at least as thorough as this one differed by over 0.05 eV in five (by up to 1.2 eV, or about 50%), and in a sixth only one of them found a minimum with the molecule whole. So a lower structure is missed in a few per cent or more. In 25 cases, 1.3 to 2 times the area moved the energy by 0.02 eV on average (1%), and 0.19 at most. In 27 cases on nine crystalline faces, a slab half as thick again moved it by 0.01 eV on average (1%) and 0.08 at most, but on rutile TiO₂(110) the thickness moved it by up to 0.3 eV (12%).", "adsorption_energy_eV": {"r²SCAN+rVV10": -0.92, "rev-vdW-DF2": -0.72, "RPBE-D3": -0.76, "HSE06-D3": -1.04, "ωB97M-V": -1.0}, "agreement": "The 5 functionals agree on the sign. They span 0.32 eV, or 35% of r²SCAN+rVV10's value.", "log10_of_the_desorption_rate_per_s": {"about": "Only an estimate, which takes the binding energy for the barrier. Its prefactor of 1e16 per second is assumed, and could be off by two or three powers of ten. Each 0.1 eV of error in the energy is about another, and r²SCAN+rVV10 mostly binds too strongly, so the true rate is probably higher, and may lie outside the range. A reaction may come first.", "150 °C": {"r²SCAN+rVV10": 5, "range_over_the_functionals": [4, 7]}, "300 °C": {"r²SCAN+rVV10": 8, "range_over_the_functionals": [7, 10]}}, "in_r²SCAN+rVV10": {"geometry": {"about": "A bond here is a distance within 0.4 Å of the sum of two covalent radii, or 0.3 Å with H, and a partial one within about 0.7 Å.", "binding": "Its C is near enough to the surface's Zr for a long or partial bond.", "bonds_to_the_surface": {"adsorbate C (which had bonds to 2 C, 1 H and 1 Ru) to surface Zr (which had bonds to 6 O)": {"ang": [3.06], "bond_index_ICOBI": [0.05]}}, "height_of_its_lowest_C_over_the_outermost_O_ang": 1.47, "its_most_changed_bonds_free_and_adsorbed_ang": {"Ru–C": [[2.178, 2.166], [2.178, 2.171], [2.178, 2.174], [2.177, 2.18]], "C–C": [[1.429, 1.439], [1.429, 1.436], [1.429, 1.435], [1.429, 1.427]]}, "largest_move_in_the_slab_but_for_H_ang": {"O": 0.22}, "shortest_distance_to_its_periodic_images_ang": 7.77}, "parts_of_the_energy_eV": {"straining_the_slab": 0.12, "straining_the_adsorbate": 0.02, "joining_the_two_in_those_shapes": -1.06}, "rVV10's_term_within_the_whole_eV": -0.51, "bader_charges_e": {"net_on_the_adsorbate's_atoms": 0.04, "at_its_closest_bonds_before_and_after": {"adsorbate C (which had bonds to 2 C, 1 H and 1 Ru)": [-0.11, -0.19], "surface Zr (which had bonds to 6 O)": [2.65, 2.65]}}, "dipole_of_the_free_adsorbate_debye": 0.0, "shift_of_the_vacuum_level_on_adsorption_eV": -0.6, "other_relaxed_structures": [{"binding": "1 of its C is bonded to 1 Zr of the surface.", "closest_bonds": ["adsorbate C (which had bonds to 2 C, 1 H and 1 Ru) to surface Zr (which had bonds to 6 O), 2.88 Å"], "energy_from_the_same_zero_eV": -0.74}], "structure": {"about": "In Å, from the slab's nearest atom, with z along the outward normal.", "cell_ang": [[11.97, 0.0, 0.0], [-4.981, 11.115, 0.0], [0.0, 0.0, 30.0]], "adsorbate": ["Ru 0.03 -3.47 3.54", "C -0.76 -4.94 2.14", "C 0.60 -4.65 1.80", "C 0.68 -3.25 1.48", "C -0.63 -2.68 1.62", "C -1.52 -3.74 2.02", "H -1.13 -5.92 2.40", "H 1.41 -5.35 1.78", "H 1.57 -2.68 1.25", "H -0.88 -1.64 1.44", "H -2.58 -3.64 2.21", "C 1.33 -3.83 5.24", "C -0.01 -4.18 5.59", "C -0.82 -3.00 5.48", "C 0.03 -1.92 5.07", "C 1.35 -2.44 4.92", "H 2.17 -4.50 5.22", "H -0.36 -5.16 5.88", "H -1.87 -2.93 5.68", "H -0.28 -0.91 4.90", "H 2.22 -1.87 4.62"], "nearest_atoms_of_the_slab": ["O 0.00 0.00 0.00", "O -2.74 -0.95 -0.51", "O -0.66 -7.36 0.01", "O 2.98 -0.88 -0.43", "O 2.95 -4.69 -0.53", "O -3.34 -4.60 -0.43", "O -0.14 -2.43 -1.33", "Zr 1.03 -4.26 -1.39", "O -0.91 -4.80 -1.01", "Zr -2.14 -3.04 -1.14", "Zr 1.11 -0.78 -1.45", "Zr 4.15 -2.78 -0.89", "O 2.27 -2.70 -2.12", "Zr -2.19 -6.48 -0.90", "Zr -1.51 0.94 -0.90", "O 2.32 -8.28 -0.43", "O 1.46 -6.27 -1.93", "Zr 3.52 -6.73 -1.14"]}}, "orbital_levels_from_the_vacuum_eV": {"about": "A thin slab's edges differ from a thick crystal's, and may be those of either face. An empty level within 1.2 eV of the vacuum is left out.", "r²SCAN+rVV10": {"clean_slab_over_the_whole_zone": {"highest_filled": -6.85, "lowest_empty": -2.74}, "free_adsorbate": {"highest_filled": -4.82}, "with_the_adsorbate_on_the_mesh": {"highest_filled": -5.11, "lowest_empty": -2.12, "shares_of_those_on_the_adsorbate": [0.99, 0.01]}}, "HSE06": {"clean_slab_over_the_whole_zone": {"highest_filled": -7.54, "lowest_empty": -2.34}, "free_adsorbate": {"highest_filled": -5.63}, "with_the_adsorbate_on_the_mesh": {"highest_filled": -5.9, "lowest_empty": -1.77, "shares_of_those_on_the_adsorbate": [0.99, 0.01]}}}, "runs_below": "They are those on the slab with its adsorbate, and any that ran out of memory. The references' had like inputs, and are left out with their warnings. The first steps were stopped after six on purpose, which the DFT code can call a failure.", "run_times": ["relaxations with a learned potential, and not DFT (129 atoms): 45 s on one shared H100.", "search for poses with the learned potential PET-MAD-S 1.6.0 and D3, 2 runs (129 atoms): 1,327 to 2,186 s each on 16 vCPUs (AMD EPYC).", "r²SCAN+rVV10 first steps from several poses in the DFT code, 4 runs (129 atoms): 339 to 948 s each on 8 vCPUs (AMD EPYC, Intel Xeon).", "r²SCAN+rVV10 relaxation, 4 runs (129 atoms): 393 to 616 s each on 8 vCPUs (AMD EPYC).", "r²SCAN+rVV10 single point, 2 runs (129 atoms): 264 to 298 s each on 8 vCPUs (AMD EPYC).", "rev-vdW-DF2 and RPBE single points (129 atoms): 65 s on 8 vCPUs (AMD EPYC).", "HSE06 single point (129 atoms): 24 s on one H200.", "ωB97M-V single point (129 atoms): 45 s on one H200."]}